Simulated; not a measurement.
{"formula": "Na2MgMnO4", "space_group": "P2/m", "property": "effective masses", "method": {"name": "r²SCAN+U without spin–orbit coupling or phonons, as the bare bands' conductivity masses, averaged over each edge's carriers at 300 K", "program": "The DFT code and BoltzTraP2 26.3.1"}, "notes": ["A carrier's mass is the harmonic mean over directions.", "The distance to the next band is the least at one k-point, among the states within 0.1 eV of the edge.", "The moments are held in their order, which a real crystal may have lost at 300 K. Another order, even of nearly the same energy, can halve or double a heavy mass.", "Values are capped at 50 mₑ. A heavier mass is only rough, and the interpolation's noise can make it far too light.", "These masses can depend strongly on the U, and with the same U two codes differed by a quarter in one of our tests. Real carriers in such a crystal may hop as small polarons, which are left out.", "The remaining notes are on the crystal's structure and ground state.", "In our tests on oxides, the gap in r²SCAN with a U missed measured ones by 0.5 eV on average, and was about as often too wide as too narrow.", "r²SCAN+U can choose the wrong magnetic order, or give one to a crystal that really has none."], "caution": "Some of these results are doubtful; see the notes after them.", "structure": {"cell": {"a": 5.162, "b": 2.962, "c": 5.553, "beta": 107.83}, "sites": [["Na", "1a", 0, 0, 0], ["Na", "1e", 0.5, 0.5, 0], ["Mg", "1f", 0, 0.5, 0.5], ["Mn", "1g", 0.5, 0, 0.5], ["O", "2m", 0.2543, 0, 0.6971], ["O", "2n", 0.2858, 0.5, 0.3039]], "relaxed_in": "r²SCAN+U (U = 1.7 eV on Mn)", "starting_structure": "a calculated one, made by putting other elements into a structure from the Materials Project or the Crystallography Open Database and relaxing it with the learned potential PET-OMat"}, "values": {"electron_mass_mₑ": 2.0, "electron_masses_by_direction_mₑ": {"along b": 1.0, "at 2° from [101]": 2.1, "at 2° from [10−1]": 14}, "electron_density_of_states_mass_mₑ": 3.6, "effective_density_of_conduction_states_at_300_K_per_cm3": 1.7e+20, "distance_to_the_next_conduction_band_of_its_spin_eV": 0.87, "hole_mass_mₑ": 3.1, "hole_masses_by_direction_mₑ": {"along b": 1.0, "at 11° from [10−1]": "over 50", "at 6° from [101]": "over 50"}, "hole_density_of_states_mass_mₑ": 8.7, "effective_density_of_valence_states_at_300_K_per_cm3": 6.5e+20, "distance_to_the_next_valence_band_of_its_spin_eV": 0.16}, "ground_state": {"method": "r²SCAN+U", "program": "dft", "energy_above_hull_meV_per_atom": 0, "magnetic_order": "antiferromagnetic"}, "notes_on_the_results": {"notes": ["Holes: 1.02 mₑ along b, 360 at 11° from [10−1] and 1700 at 6° from [101], with a harmonic mean of 3.06. Their density-of-states mass, with all bands and valleys, is 8.74 mₑ. At the edge's own wavevector, the next band of its spin lies 0.22 eV lower. Among the states within 0.1 eV of the edge, that vertical distance falls to about 0.16 eV.", "The gap of these bands, 1.71 eV, is well under HSE06's, 3.00, but HSE06 can overstate the gaps of such compounds, so either may be the nearer.", "The magnetic cell is twice as large as the crystal's primitive cell. That folds the bands, so the next band can be the same one, brought from another wavevector."], "on_the_method": {"known_error": "We have no test on magnets or on bands as narrow as its holes', whose masses depend strongly on the functional and the U, and whose real carriers often hop as small polarons."}}, "run_times": {"this_property": ["r²SCAN+U single point with band energies, 6 runs (16 atoms, 240 k-points, spin-polarised): from 11 s (bands at 98 k-points) to 26 s (bands at 320 k-points) on 16 vCPUs (AMD EPYC), summing to 1.9 min.", "BoltzTraP2, band interpolation and Boltzmann transport (16 atoms, 12 bands, 600 irreducible k-points): 12 s on 4 vCPUs (Intel Xeon).", "Together these used 32 vCPU-minutes."]}}